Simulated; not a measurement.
{"subject": "Diffusion of Ti along the coincidence interface of Mo(110) with N-terminated WC-type TaN(0001)", "series": ["Solutes and the host's own atoms diffusing along the coincidence interface of Mo(110) with N-terminated WC-type TaN(0001), in which the moving element changes", "Diffusion of Ti along interfaces of Mo (bcc), in which the liner or cap changes"], "method": "Plane-wave PAW r²SCAN, at a cutoff of 510 eV, with no spin–orbit coupling, zero-point energy, tunnelling or entropy. The periodic cell has 187 sites and one defect, 7.7 Å from its images. Its size is fixed, as are the atoms at its second interface, 12.6 Å away through the Mo and 10.1 Å on the other side. The perfect crystal's cell has 128 sites, and meshes that are about as dense. A learned potential proposed the defect's forms and the hops between them, some of several atoms at once, from 4.5 Å into the Mo, where heights are negative, to 1.0 Å beyond the interface. The guest wasn't tried on the sites of the TaN or inside that, where it may lie lower. An optimiser of ours then relaxed on r²SCAN's forces the forms that might be lowest, and the forms and saddles of the lowest routes, aiming at 0.03 eV/Å, on 3 k-points and with a Gaussian smearing of 0.25 eV. Those runs had no spin. It passed by those of the host's hops that the potential, corrected by the case's DFT results, put about 0.3 eV or more under their route's top. For some lesser hop it found only a path that stays under the route's top, and no saddle. Hops in which atoms pass from site to site in a ring round the cell were left out. Each relaxed hop was traced from end to end, in steps that move no atom by more than about 1 Å, so a short one may have no points but its ends and its top. No frequencies were calculated. Each energy is a single point on 24 k-points, with a search for lower electronic states, extrapolated from a smearing of 0.15 eV. There the program solves a few k-points and interpolates to the rest, and the search's trials take a coarser mesh. The other methods are such single points on r²SCAN's deciding structures, on 24 k-points, scaled to their own volume of Mo: PBEsol (480 eV, lengths × 0.9932) and RPBE (480 eV, lengths × 1.008). Lengths, charges and moments are r²SCAN's. A route is a chain of hops that carries Ti on without end, at least partly along the named direction, and its migration barrier is its highest point over that defect's lowest form. A guest and its vacancy or extra atom travel together, within about half the cell's width, so routes on which they part are left out. Each activation energy counts from the lowest state in its own cell, so where the interface binds the mover it can have a higher one than the crystal and still carry more. An activation energy adds the cost of forming that defect from the lowest state of Ti in the same cell, with the host's atoms taken from or given to the perfect crystal.", "known_errors": "In random cases without a gap, a second search, twice as hard and on another potential, changed the easiest direction's value by 0.03 eV on average (2% of the mean value), and by over 0.1 eV in 4 of 32, and the other direction's by 0.02 eV on average (1% of the mean value), and by over 0.1 eV in 3 of 32. In tests, mostly of metals' grain boundaries, a new search in a cell of about twice the area changed the easiest direction's value by 0.15 eV on average (8% of the mean value), and by over 0.1 eV in 7 of 12, and the other direction's by 0.13 eV on average (6% of the mean value), and by over 0.1 eV in 3 of 11. One ordered boundary or interface at 0 K isn't a real one, which is more disordered and has many routes.", "lab_check": "This sort missed its lab check, of activation energies along wires' interfaces. Differences between liners or caps were off by 0.39 eV, or 128% of their measured size. Real liners and caps are often amorphous, and ours are crystals.", "clean_interface": {"method": "r²SCAN", "surface_cells_of_wire_and_partner": [15, 14], "angle_between_their_shortest_lattice_vectors_deg": 0.4, "wire_strain_percent": 0, "partner_principal_strains_percent": [1.4, -0.7], "wire_thickness_A": 12.6, "partner_thickness_A": 10.1, "wire_atoms_in_a_full_layer": 15, "wire_atoms_added_at_the_interface": -1, "wires_outer_layers": [{"atoms": 14, "spacing_from_the_partners_first_layer_A": 1.42}], "pairs_across_the_interface": {"Mo-N": {"shortest_A": 2.14, "within_2.7_A": {"pairs_per_nm2": 39.9, "mean_A": 2.22}}, "Mo-Ta": {"shortest_A": 2.81, "within_3.89_A": {"pairs_per_nm2": 13.3, "mean_A": 2.83}}}, "work_of_parting_one_layer_within_the_wire_J_m2": 5.94, "found_by": "learned potentials' searches over translations and the number of the wire's atoms, with the lowest forms relaxed in r²SCAN. The orientation and termination were chosen, and the interface was kept sharp."}, "doubts": ["Some of these results are doubtful; see the notes after them."], "in_the_perfect_crystal": [{"defect": "Ti on a site", "searched": {"PET-MAD": {"starts": 5, "forms": 1}, "r²SCAN": {"forms": 1}}, "forms": [{"form": "A", "Ti": {"neighbours_A": {"Mo": [2.74, 2.74, 2.74, 2.74, 2.74, 2.74, 2.74, 2.74, 3.14, 3.14, 3.14, 3.14, 3.14, 3.14]}, "next_atom_beyond_those_A": 4.46, "Voronoi_volume_A3": 15.8, "from_the_nearest_Mo_site_A": 0.0, "Bader_charge_e": 1.21}, "over_the_lowest_form_eV": {"r²SCAN": 0.0}}], "lowest_form_over_the_lowest_state_of_Ti_here_eV": {"r²SCAN": 0.0, "PBEsol": 0.0, "RPBE": 0.0}}, {"defect": "Ti in place of Mo, with one Mo vacancy", "searched": {"PET-MAD": {"starts": 25, "forms": 8, "paths": 19}, "r²SCAN": {"forms": 7, "paths": 3}}, "forms": [{"form": "A", "Ti": {"neighbours_A": {"Mo": [2.74, 2.74, 2.74, 2.74, 2.74, 2.74, 2.75, 2.75, 3.14, 3.14, 3.14, 3.14, 3.15, 3.15]}, "next_atom_beyond_those_A": 4.46, "Voronoi_volume_A3": 15.8, "from_the_nearest_Mo_site_A": 0.0, "Bader_charge_e": 1.21}, "emptiest_Mo_site_before_it_was_emptied": {"neighbours_A": {"Mo": [2.73, 2.73, 2.73, 2.73, 2.73, 2.73, 2.73, 2.73, 3.15, 3.15, 3.15, 3.15, 3.15, 3.15]}, "next_atom_beyond_those_A": 4.46, "Voronoi_volume_A3": 15.6}, "nearest_atom_to_that_site_now_A": 2.71, "Ti_to_that_A": 6.86, "over_the_lowest_form_eV": {"r²SCAN": 0.0}}, {"form": "B", "Ti": {"neighbours_A": {"Mo": [2.74, 2.74, 2.74, 2.74, 2.74, 2.74, 2.74, 2.74, 3.14, 3.14, 3.14, 3.14, 3.17, 3.17]}, "next_atom_beyond_those_A": 4.46, "Voronoi_volume_A3": 15.8, "from_the_nearest_Mo_site_A": 0.0, "Bader_charge_e": 1.19}, "emptiest_Mo_site_before_it_was_emptied": {"neighbours_A": {"Mo": [2.73, 2.73, 2.73, 2.73, 2.73, 2.73, 2.73, 2.73, 3.15, 3.15, 3.15, 3.15, 3.15, 3.15]}, "next_atom_beyond_those_A": 4.46, "Voronoi_volume_A3": 15.6}, "nearest_atom_to_that_site_now_A": 2.71, "Ti_to_that_A": 6.3, "over_the_lowest_form_eV": {"r²SCAN": 0.02}}, {"form": "C", "Ti": {"neighbours_A": {"Mo": [2.74, 2.74, 2.74, 2.74, 2.74, 2.74, 2.75, 2.75, 3.13, 3.13, 3.13, 3.13, 3.15, 3.15]}, "next_atom_beyond_those_A": 4.45, "Voronoi_volume_A3": 15.8, "from_the_nearest_Mo_site_A": 0.01, "Bader_charge_e": 1.21}, "emptiest_Mo_site_before_it_was_emptied": {"neighbours_A": {"Mo": [2.73, 2.73, 2.73, 2.73, 2.73, 2.73, 2.73, 2.73, 3.15, 3.15, 3.15, 3.15, 3.15, 3.15]}, "next_atom_beyond_those_A": 4.46, "Voronoi_volume_A3": 15.6}, "nearest_atom_to_that_site_now_A": 2.7, "Ti_to_that_A": 4.45, "over_the_lowest_form_eV": {"r²SCAN": 0.05}}, {"form": "D", "Ti": {"neighbours_A": {"Mo": [2.72, 2.72, 2.72, 2.76, 2.76, 2.76, 2.82, 3.09, 3.09, 3.09, 3.18, 3.18, 3.18]}, "next_atom_beyond_those_A": 4.36, "Voronoi_volume_A3": 17.5, "from_the_nearest_Mo_site_A": 0.09, "Bader_charge_e": 1.21}, "emptiest_Mo_site_before_it_was_emptied": {"neighbours_A": {"Mo": [2.73, 2.73, 2.73, 2.73, 2.73, 2.73, 2.73, 2.73, 3.15, 3.15, 3.15, 3.15, 3.15, 3.15]}, "next_atom_beyond_those_A": 4.46, "Voronoi_volume_A3": 15.6}, "nearest_atom_to_that_site_now_A": 2.64, "Ti_to_that_A": 2.64, "over_the_lowest_form_eV": {"r²SCAN": 0.14}}], "lowest_form_over_the_lowest_state_of_Ti_here_eV": {"r²SCAN": 3.07, "PBEsol": 2.99, "RPBE": 2.77}, "main_hops": [{"hop": 1, "between_forms": ["D", "D"], "atoms_that_move_A": [["Ti", 2.55]], "Ti_at_the_top": {"neighbours_A": {"Mo": [2.69, 2.69, 2.69, 2.69, 2.69, 2.69]}, "next_atom_beyond_those_A": 3.38, "Voronoi_volume_A3": 19.6, "Bader_charge_e": 1.18}, "top_over_its_two_ends_eV": {"r²SCAN": [1.12, 1.12]}, "top_over_the_lowest_form_eV": {"r²SCAN": 1.26}}, {"hop": 2, "between_forms": ["C", "D"], "atoms_that_move_A": [["Mo", 2.68]], "Mo_at_the_top": {"neighbours_A": {"Mo": [2.65, 2.65, 2.66, 2.69, 2.69, 2.7]}, "next_atom_beyond_those_A": 3.22, "Voronoi_volume_A3": 19.3, "Bader_charge_e": 0.09}, "top_over_its_two_ends_eV": {"r²SCAN": [1.44, 1.35]}, "top_over_the_lowest_form_eV": {"r²SCAN": 1.49}}], "lowest_route_in_any_direction": {"hops_in_a_repeat": 7, "repeat_A": 2.74, "highest_hop": 2, "migration_barrier_eV": {"r²SCAN": 1.49, "PBEsol": 1.4, "RPBE": 1.32}}}, {"defect": "Ti as an interstitial, or on a site beside an interstitial Mo atom", "not_calculated": "The learned potential put this defect's forms, and any routes that it found, over 1 eV above another's."}], "at_the_interface": [{"defect": "Ti on a site", "searched": {"PET-MAD": {"starts": 45, "forms": 29}, "r²SCAN": {"forms": 6}}, "forms": [{"form": "A", "Ti": {"height_A": -0.68, "neighbours_A": {"N": [2.1, 2.16, 2.24]}, "next_atom_beyond_those_A": 2.68, "Voronoi_volume_A3": 13.8, "from_the_nearest_Mo_site_A": 0.05, "Bader_charge_e": 1.52}, "over_the_lowest_form_eV": {"r²SCAN": 0.0}}, {"form": "B", "Ti": {"height_A": -0.67, "neighbours_A": {"N": [2.1, 2.17, 2.23]}, "next_atom_beyond_those_A": 2.69, "Voronoi_volume_A3": 13.9, "from_the_nearest_Mo_site_A": 0.09, "Bader_charge_e": 1.52}, "over_the_lowest_form_eV": {"r²SCAN": 0.03}}, {"form": "C", "Ti": {"height_A": -0.68, "neighbours_A": {"N": [2.13, 2.16, 2.24]}, "next_atom_beyond_those_A": 2.68, "Voronoi_volume_A3": 13.5, "from_the_nearest_Mo_site_A": 0.07, "Bader_charge_e": 1.5}, "over_the_lowest_form_eV": {"r²SCAN": 0.07}}], "lowest_form_over_the_lowest_state_of_Ti_here_eV": {"r²SCAN": 0.0, "PBEsol": 0.0, "RPBE": 0.0}}, {"defect": "Ti in place of Mo, with one Mo vacancy", "searched": {"PET-MAD": {"starts": 300, "forms": 302, "paths": 748}, "r²SCAN": {"forms": 49, "paths": 38, "further_tops_looked_at": 29}}, "forms": [{"form": "A", "Ti": {"height_A": -0.64, "neighbours_A": {"N": [2.12, 2.15, 2.19]}, "next_atom_beyond_those_A": 2.67, "Voronoi_volume_A3": 14.5, "from_the_nearest_Mo_site_A": 0.09, "Bader_charge_e": 1.56}, "emptiest_Mo_site_before_it_was_emptied": {"height_A": -0.72, "neighbours_A": {"N": [2.18, 2.18, 2.3]}, "next_atom_beyond_those_A": 2.63, "Voronoi_volume_A3": 14.0}, "nearest_atom_to_that_site_now_A": 2.24, "Ti_to_that_A": 2.99, "over_the_lowest_form_eV": {"r²SCAN": 0.0}}, {"form": "B", "Ti": {"height_A": -0.64, "neighbours_A": {"N": [2.12, 2.15, 2.18]}, "next_atom_beyond_those_A": 2.66, "Voronoi_volume_A3": 14.4, "from_the_nearest_Mo_site_A": 0.17, "Bader_charge_e": 1.57}, "emptiest_Mo_site_before_it_was_emptied": {"height_A": -0.71, "neighbours_A": {"N": [2.14, 2.23, 2.27]}, "next_atom_beyond_those_A": 2.61, "Voronoi_volume_A3": 13.9}, "nearest_atom_to_that_site_now_A": 2.2, "Ti_to_that_A": 2.84, "over_the_lowest_form_eV": {"r²SCAN": 0.03}}, {"form": "C", "Ti": {"height_A": -0.65, "neighbours_A": {"N": [2.08, 2.12, 2.3]}, "next_atom_beyond_those_A": 2.74, "Voronoi_volume_A3": 14.5, "from_the_nearest_Mo_site_A": 0.16, "Bader_charge_e": 1.55}, "emptiest_Mo_site_before_it_was_emptied": {"height_A": -0.72, "neighbours_A": {"N": [2.18, 2.18, 2.3]}, "next_atom_beyond_those_A": 2.63, "Voronoi_volume_A3": 14.0}, "nearest_atom_to_that_site_now_A": 2.25, "Ti_to_that_A": 2.66, "over_the_lowest_form_eV": {"r²SCAN": 0.06}}, {"form": "D", "Ti": {"height_A": -0.64, "neighbours_A": {"N": [2.1, 2.1, 2.22]}, "next_atom_beyond_those_A": 2.7, "Voronoi_volume_A3": 13.8, "from_the_nearest_Mo_site_A": 0.09, "Bader_charge_e": 1.54}, "emptiest_Mo_site_before_it_was_emptied": {"height_A": -0.71, "neighbours_A": {"N": [2.17, 2.21, 2.27]}, "next_atom_beyond_those_A": 2.64, "Voronoi_volume_A3": 13.9}, "nearest_atom_to_that_site_now_A": 2.21, "Ti_to_that_A": 3.02, "over_the_lowest_form_eV": {"r²SCAN": 0.11}}, {"form": "E", "Ti": {"height_A": -0.61, "neighbours_A": {"N": [2.07, 2.13, 2.24]}, "next_atom_beyond_those_A": 2.73, "Voronoi_volume_A3": 14.6, "from_the_nearest_Mo_site_A": 0.18, "Bader_charge_e": 1.55}, "emptiest_Mo_site_before_it_was_emptied": {"height_A": -0.7, "neighbours_A": {"N": [2.16, 2.23, 2.25]}, "next_atom_beyond_those_A": 2.67, "Voronoi_volume_A3": 13.8}, "nearest_atom_to_that_site_now_A": 2.19, "Ti_to_that_A": 2.81, "over_the_lowest_form_eV": {"r²SCAN": 0.41}}, {"form": "F", "Ti": {"height_A": -0.59, "neighbours_A": {"N": [2.04, 2.18, 2.19]}, "next_atom_beyond_those_A": 2.72, "Voronoi_volume_A3": 14.3, "from_the_nearest_Mo_site_A": 0.11, "Bader_charge_e": 1.55}, "emptiest_Mo_site_before_it_was_emptied": {"height_A": -0.7, "neighbours_A": {"N": [2.16, 2.24, 2.24]}, "next_atom_beyond_those_A": 2.72, "Voronoi_volume_A3": 13.8}, "nearest_atom_to_that_site_now_A": 2.18, "Ti_to_that_A": 2.95, "over_the_lowest_form_eV": {"r²SCAN": 0.48}}, {"form": "G", "Ti": {"height_A": -0.61, "neighbours_A": {"N": [2.12, 2.14, 2.19]}, "next_atom_beyond_those_A": 2.72, "Voronoi_volume_A3": 14.2, "from_the_nearest_Mo_site_A": 0.11, "Bader_charge_e": 1.51}, "emptiest_Mo_site_before_it_was_emptied": {"height_A": -0.72, "neighbours_A": {"N": [2.14, 2.23, 2.27]}, "next_atom_beyond_those_A": 2.62, "Voronoi_volume_A3": 13.8}, "nearest_atom_to_that_site_now_A": 2.17, "Ti_to_that_A": 3.06, "over_the_lowest_form_eV": {"r²SCAN": 0.53}}, {"form": "H", "Ti": {"height_A": -0.65, "neighbours_A": {"N": [2.06, 2.18, 2.24]}, "next_atom_beyond_those_A": 2.7, "Voronoi_volume_A3": 14.1, "from_the_nearest_Mo_site_A": 0.08, "Bader_charge_e": 1.55}, "emptiest_Mo_site_before_it_was_emptied": {"height_A": -0.7, "neighbours_A": {"N": [2.2, 2.21, 2.24]}, "next_atom_beyond_those_A": 2.72, "Voronoi_volume_A3": 13.5}, "nearest_atom_to_that_site_now_A": 2.27, "Ti_to_that_A": 2.89, "over_the_lowest_form_eV": {"r²SCAN": 0.72}}, {"form": "I", "Ti": {"height_A": -0.66, "neighbours_A": {"N": [2.13, 2.15, 2.21]}, "next_atom_beyond_those_A": 2.69, "Voronoi_volume_A3": 13.6, "from_the_nearest_Mo_site_A": 0.1, "Bader_charge_e": 1.45}, "emptiest_Mo_site_before_it_was_emptied": {"height_A": -2.92, "neighbours_A": {"Mo": [2.65, 2.72, 2.72, 2.73, 2.75, 2.77, 2.78, 2.78]}, "next_atom_beyond_those_A": 3.08, "Voronoi_volume_A3": 15.9}, "nearest_atom_to_that_site_now_A": 2.58, "Ti_to_that_A": 3.32, "over_the_lowest_form_eV": {"r²SCAN": 1.5}}], "main_hops": [{"hop": 1, "between_forms": ["E", "F"], "atoms_that_move_A": [["Ti", 2.8]], "Ti_at_the_top": {"height_A": -0.6, "neighbours_A": {"N": [1.91, 2.29, 2.53], "Mo": [2.5]}, "next_atom_beyond_those_A": 2.83, "Voronoi_volume_A3": 15.7, "Bader_charge_e": 1.53}, "top_over_its_two_ends_eV": {"r²SCAN": [0.95, 0.88]}, "top_over_the_lowest_form_eV": {"r²SCAN": 1.36}}, {"hop": 2, "between_forms": ["one that isn't listed", "A"], "atoms_that_move_A": [["Mo", 2.89]], "Mo_at_the_top": {"height_A": -0.87, "neighbours_A": {"N": [1.99]}, "next_atom_beyond_those_A": 2.56, "Voronoi_volume_A3": 16.6, "Bader_charge_e": 0.58}, "top_over_the_lowest_form_eV": {"r²SCAN": 1.78}}, {"hop": 3, "between_forms": ["one that isn't listed", "E"], "atoms_that_move_A": [["Mo", 2.87]], "Mo_at_the_top": {"height_A": -0.86, "neighbours_A": {"N": [2.0]}, "next_atom_beyond_those_A": 2.57, "Voronoi_volume_A3": 16.6, "Bader_charge_e": 0.63}, "top_over_the_lowest_form_eV": {"r²SCAN": 1.79}}, {"hop": 4, "between_forms": ["D", "B"], "atoms_that_move_A": [["Mo", 2.81]], "Mo_at_the_top": {"height_A": -0.9, "neighbours_A": {"N": [1.99]}, "next_atom_beyond_those_A": 2.53, "Voronoi_volume_A3": 16.8, "Bader_charge_e": 0.56}, "top_over_its_two_ends_eV": {"r²SCAN": [1.72, 1.79]}, "top_over_the_lowest_form_eV": {"r²SCAN": 1.83}}, {"hop": 5, "between_forms": ["D", "G"], "atoms_that_move_A": [["Ti", 3.02]], "Ti_at_the_top": {"height_A": -0.89, "neighbours_A": {"N": [1.84]}, "next_atom_beyond_those_A": 2.58, "Voronoi_volume_A3": 16.7, "Bader_charge_e": 1.34}, "top_over_its_two_ends_eV": {"r²SCAN": [2.36, 1.93]}, "top_over_the_lowest_form_eV": {"r²SCAN": 2.46}}, {"hop": 6, "between_forms": ["one that isn't listed", "one that isn't listed"], "atoms_that_move_A": [["Mo", 2.65]], "Mo_at_the_top": {"height_A": -2.93, "neighbours_A": {"Mo": [2.53, 2.61, 2.69, 2.73, 2.74]}, "next_atom_beyond_those_A": 3.03, "Voronoi_volume_A3": 19.2, "Bader_charge_e": 0.06}, "top_over_the_lowest_form_eV": {"r²SCAN": 2.6}}, {"hop": 7, "between_forms": ["one that isn't listed", "one that isn't listed"], "atoms_that_move_A": [["Mo", 2.58]], "Mo_at_the_top": {"height_A": -1.37, "neighbours_A": {"N": [2.35, 2.86], "Mo": [2.51, 2.65, 2.7, 2.85, 2.92], "Ti": [2.88]}, "next_atom_beyond_those_A": 3.17, "Voronoi_volume_A3": 17.9, "Bader_charge_e": 0.33}, "top_over_the_lowest_form_eV": {"r²SCAN": 2.63}}, {"hop": 8, "between_forms": ["one that isn't listed", "one that isn't listed"], "atoms_that_move_A": [["Mo", 2.7]], "Mo_at_the_top": {"height_A": -1.43, "neighbours_A": {"N": [2.35, 2.96], "Mo": [2.47, 2.66, 2.68, 2.8, 2.92], "Ti": [2.83]}, "next_atom_beyond_those_A": 3.2, "Voronoi_volume_A3": 17.8, "Bader_charge_e": 0.3}, "top_over_the_lowest_form_eV": {"r²SCAN": 2.65}}, {"hop": 9, "between_forms": ["I", "H"], "atoms_that_move_A": [["Mo", 2.66]], "Mo_at_the_top": {"height_A": -1.42, "neighbours_A": {"N": [2.38, 2.96], "Mo": [2.52, 2.66, 2.79, 2.87, 2.91], "Ti": [2.72]}, "next_atom_beyond_those_A": 3.18, "Voronoi_volume_A3": 18.0, "Bader_charge_e": 0.28}, "top_over_its_two_ends_eV": {"r²SCAN": [1.17, 1.94]}, "top_over_the_lowest_form_eV": {"r²SCAN": 2.66}}], "lowest_route_along_[-111]": {"hops_in_a_repeat": 27, "repeat_A": {"[-111]": 13.64, "[1-12]": 7.72}, "highest_hop": 9, "migration_barrier_eV": {"r²SCAN": 2.66, "PBEsol": 2.44, "RPBE": 2.47}}, "lowest_route_along_[1-12]": {"hops_in_a_repeat": 23, "repeat_A": {"[-111]": 0.0, "[1-12]": 7.72}, "highest_hop": 4, "migration_barrier_eV": {"r²SCAN": 1.83, "PBEsol": 1.86, "RPBE": 1.68}}}, {"defect": "Ti as an interstitial, or on a site beside an interstitial Mo atom", "not_calculated": "The learned potential put this defect's forms, and any routes that it found, over 1 eV above another's."}], "result": {"in the perfect crystal": {"carried_in_r²SCAN_by": "Ti in place of Mo, with one Mo vacancy", "activation_energy_eV": {"r²SCAN": 4.56, "PBEsol": 4.38, "RPBE": 4.09}}, "along [-111]": {"carried_in_r²SCAN_by": "Ti in place of Mo, with one Mo vacancy", "activation_energy_eV": {"r²SCAN": 4.58, "PBEsol": 4.55, "RPBE": 4.11}}, "along [1-12]": {"carried_in_r²SCAN_by": "Ti in place of Mo, with one Mo vacancy", "activation_energy_eV": {"r²SCAN": 3.74, "PBEsol": 3.98, "RPBE": 3.33}}, "segregation_energy_eV_negative_if_bound": {"r²SCAN": -1.04, "PBEsol": -0.87, "RPBE": -0.92}, "easiest_top_over_the_lowest_state_in_the_perfect_crystal_eV": {"r²SCAN": 2.7, "PBEsol": 3.11, "RPBE": 2.4}, "easiest_direction_less_the_perfect_crystal_eV": {"r²SCAN": -0.82, "PBEsol": -0.41, "RPBE": -0.77}, "agreement": "The methods agree on the sign. In r²SCAN, PBEsol and RPBE the activation energy is lower along the interface. They span 0.41 eV, or 50% of the largest.", "with_the_segregation_energy_counted": {"about": "That difference plus the segregation energy is the change in the activation energy of the flux of Ti, while it's dilute and in equilibrium with the perfect crystal. A strongly bound one soon fills its sites, and then gains less.", "easiest_direction_less_the_perfect_crystal_eV": {"r²SCAN": -1.85, "PBEsol": -1.28, "RPBE": -1.69}, "agreement": "The methods agree on the sign. In r²SCAN, PBEsol and RPBE that flux has a lower activation energy along the interface. They span 0.57 eV, or 31% of the largest."}, "log10_rates": {"about": "The common logarithm of (kT/h) exp(−E/kT), per second, with that activation energy as E. The prefactor is assumed, and entropies and correlation are left out, so it may be off by a few powers of ten.", "at_100_C": {"easiest direction": {"r²SCAN": -37.6, "PBEsol": -40.9, "RPBE": -32.1, "spread": 8.8}, "perfect crystal": {"r²SCAN": -48.7, "PBEsol": -46.3, "RPBE": -42.3, "spread": 6.4}}, "at_400_C": {"easiest direction": {"r²SCAN": -14.9, "PBEsol": -16.7, "RPBE": -11.8, "spread": 4.9}, "perfect crystal": {"r²SCAN": -21.0, "PBEsol": -19.6, "RPBE": -17.5, "spread": 3.5}}}}, "structures": {"of": "Ti in place of Mo, with one Mo vacancy, at the interface, relaxed in r²SCAN", "cell_A": [[0.0, 7.7175, 0.0], [-13.6428, 0.0, 0.0], [0.6107, 1.8029, 22.695]], "interface_at_z_A": 11.35, "symbols": "Ta Ta Ta Ta Ta Ta Ta Ta Ta Ta Ta Ta Ta Ta N N N N N N N N N N N N N N Mo Mo Mo Mo Mo Mo Mo Mo Mo Mo Mo Mo Mo Mo Mo N N N N N N N N N N N N N N Ta Ta Ta Ta Ta Ta Ta Ta Ta Ta Ta Ta Ta Ta N N N N N N N N N N N N N N Ta Ta Ta Ta Ta Ta Ta Ta Ta Ta Ta Ta Ta Ta N N N N N N N N N N N N N N Mo Mo Mo Mo Mo Mo Mo Mo Mo Mo Mo Mo Mo Mo Mo Mo Mo Mo Mo Mo Mo Mo Mo Mo Mo Mo Mo Mo Mo Mo Mo Mo Mo Mo Mo Mo Mo Mo Mo Mo Mo Mo Mo Mo Mo Mo Mo Mo Mo Mo Mo Mo Mo Mo Mo Mo Mo Mo Mo Mo Mo Mo Mo Mo Mo Mo Mo Mo Mo Mo Mo Mo Ti", "lowest_form_A": [[10.18, -2.98, 19.2], [7.3, -2.43, 19.22], [4.36, -1.84, 19.28], [1.38, -1.24, 19.28], [12.1, -0.73, 19.21], [9.22, -0.23, 19.19], [6.33, 0.34, 19.23], [3.37, 0.92, 19.3], [14.04, 1.52, 19.24], [11.14, -5.72, 19.2], [8.26, -5.19, 19.2], [5.35, -4.61, 19.26], [2.38, -4.01, 19.32], [13.06, -3.46, 19.22], [10.5, -1.34, 20.61], [7.66, -0.77, 20.51], [4.77, -0.21, 20.51], [1.61, 0.48, 20.64], [12.4, 0.93, 20.63], [9.55, 1.38, 20.6], [6.69, -5.72, 20.5], [3.77, -5.15, 20.58], [0.64, -4.49, 20.63], [11.44, -4.07, 20.61], [8.6, -3.58, 20.58], [5.73, -2.95, 20.52], [2.65, -2.31, 20.7], [13.34, -1.78, 20.62], [2.84, -5.92, 22.24], [1.86, -3.54, 22.28], [1.14, -0.99, 22.14], [5.51, -5.69, 22.22], [4.52, -3.18, 22.16], [3.78, -0.6, 22.22], [8.24, -5.53, 22.07], [7.29, -3.04, 22.18], [6.44, -0.48, 22.2], [11.09, -5.78, 22.06], [10.14, -3.08, 22.05], [9.21, -0.42, 22.05], [13.85, 1.66, 22.1], [12.91, -3.39, 22.07], [12.03, -0.74, 22.06], [10.53, -1.31, 12.06], [7.57, -0.71, 12.02], [4.63, -0.12, 12.09], [1.76, 0.38, 12.07], [12.51, 0.84, 12.06], [9.62, -6.36, 12.06], [6.5, -5.66, 12.09], [3.67, -5.09, 12.08], [0.79, -4.62, 12.07], [11.52, -4.14, 12.04], [8.57, -3.44, 12.04], [5.6, -2.87, 12.07], [2.72, -2.35, 12.07], [13.46, -1.89, 12.06], [10.18, -2.97, 13.41], [7.26, -2.38, 13.44], [4.33, -1.81, 13.49], [1.42, -1.29, 13.48], [12.14, -0.78, 13.45], [9.22, -0.21, 13.44], [6.27, 0.39, 13.46], [3.35, 0.94, 13.49], [0.44, -6.27, 13.48], [11.16, -5.76, 13.44], [8.24, -5.17, 13.31], [5.3, -4.58, 13.48], [2.38, -4.03, 13.49], [13.11, -3.53, 13.46], [10.52, -1.32, 14.88], [7.58, -0.75, 14.9], [4.65, -0.17, 14.93], [1.74, 0.36, 14.94], [12.47, 0.89, 14.9], [9.53, -6.26, 14.87], [6.61, -5.69, 14.89], [3.68, -5.14, 14.94], [0.77, -4.6, 14.93], [11.49, -4.07, 14.89], [8.56, -3.52, 14.86], [5.63, -2.93, 14.92], [2.71, -2.38, 14.94], [13.44, -1.86, 14.91], [10.18, -2.97, 16.31], [7.26, -2.41, 16.33], [4.34, -1.84, 16.38], [1.41, -1.29, 16.38], [12.13, -0.75, 16.33], [9.21, -0.21, 16.31], [6.29, 0.36, 16.34], [3.36, 0.92, 16.39], [0.44, -6.25, 16.36], [11.16, -5.72, 16.32], [8.24, -5.16, 16.29], [5.31, -4.6, 16.36], [2.39, -4.04, 16.39], [13.11, -3.5, 16.35], [10.51, -1.32, 17.75], [7.6, -0.76, 17.76], [4.66, -0.19, 17.8], [1.73, 0.38, 17.82], [12.45, 0.92, 17.77], [9.54, -6.28, 17.74], [6.62, -5.71, 17.76], [3.68, -5.14, 17.83], [0.76, -4.58, 17.81], [11.48, -4.06, 17.76], [8.57, -3.53, 17.75], [5.64, -2.95, 17.79], [2.7, -2.38, 17.84], [13.42, -1.83, 17.79], [1.22, -1.25, 1.74], [0.32, -6.4, 1.76], [13.08, -3.81, 1.69], [3.96, -1.14, 1.74], [3.05, -6.32, 1.77], [2.15, -3.79, 1.75], [6.72, -1.09, 1.63], [5.79, -6.24, 1.63], [4.86, -3.69, 1.66], [9.46, -1.11, 1.61], [8.55, -6.23, 1.62], [7.63, -3.66, 1.61], [12.18, -1.21, 1.65], [11.27, -6.32, 1.64], [10.37, -3.7, 1.62], [0.33, -2.44, 3.95], [13.05, 0.15, 3.95], [12.14, -4.98, 3.92], [3.08, -2.45, 3.96], [2.16, 0.12, 3.98], [1.23, -5.02, 3.98], [5.82, -2.42, 3.9], [4.9, 0.14, 3.94], [3.99, -5.02, 3.94], [8.54, -2.39, 3.88], [7.63, 0.19, 3.88], [6.72, -4.97, 3.89], [11.25, -2.41, 3.9], [10.34, 0.17, 3.89], [9.44, -4.97, 3.88], [13.05, -3.69, 6.18], [12.16, -1.12, 6.14], [11.23, -6.25, 6.16], [2.16, -3.73, 6.17], [1.24, -1.15, 6.18], [0.33, -6.28, 6.18], [4.91, -3.74, 6.15], [3.99, -1.17, 6.15], [3.07, -6.31, 6.16], [7.62, -3.72, 6.1], [6.72, -1.15, 6.1], [5.83, -6.31, 6.14], [10.33, -3.69, 6.15], [9.44, -1.11, 6.1], [8.52, -6.26, 6.12], [12.17, -4.9, 8.4], [11.24, -2.31, 8.42], [10.36, 0.27, 8.34], [1.28, -5.03, 8.42], [0.37, -2.42, 8.43], [13.09, 0.2, 8.43], [4.0, -5.12, 8.36], [3.1, -2.53, 8.38], [2.19, 0.07, 8.41], [6.72, -5.07, 8.43], [5.8, -2.54, 8.34], [4.88, 0.02, 8.35], [9.4, -4.93, 8.43], [8.54, -2.37, 8.3], [7.6, 0.1, 8.37], [1.43, -1.27, 10.65], [12.18, -0.93, 10.62], [6.26, 0.5, 10.65], [3.37, -6.7, 10.66], [0.48, -6.3, 10.64], [11.25, -5.9, 10.62], [5.28, -4.45, 10.65], [2.4, -3.98, 10.65], [13.14, -3.61, 10.64], [10.17, -3.37, 10.54], [7.34, -2.4, 10.63], [4.33, -1.7, 10.66], [9.27, -0.28, 10.71]], "top_of_the_easiest_route_A": [[10.18, -2.98, 19.2], [7.3, -2.43, 19.22], [4.36, -1.84, 19.28], [1.38, -1.24, 19.28], [12.1, -0.73, 19.21], [9.22, -0.23, 19.19], [6.33, 0.34, 19.23], [3.37, 0.92, 19.3], [14.04, 1.52, 19.24], [11.14, -5.72, 19.2], [8.26, -5.19, 19.2], [5.35, -4.61, 19.26], [2.38, -4.01, 19.32], [13.06, -3.46, 19.22], [10.5, -1.34, 20.61], [7.66, -0.77, 20.51], [4.77, -0.21, 20.51], [1.61, 0.48, 20.64], [12.4, 0.93, 20.63], [9.55, 1.38, 20.6], [6.69, -5.72, 20.5], [3.77, -5.15, 20.58], [0.64, -4.49, 20.63], [11.44, -4.07, 20.61], [8.6, -3.58, 20.58], [5.73, -2.95, 20.52], [2.65, -2.31, 20.7], [13.34, -1.78, 20.62], [2.84, -5.92, 22.24], [1.86, -3.54, 22.28], [1.14, -0.99, 22.14], [5.51, -5.69, 22.22], [4.52, -3.18, 22.16], [3.78, -0.6, 22.22], [8.24, -5.53, 22.07], [7.29, -3.04, 22.18], [6.44, -0.48, 22.2], [11.09, -5.78, 22.06], [10.14, -3.08, 22.05], [9.21, -0.42, 22.05], [13.85, 1.66, 22.1], [12.91, -3.39, 22.07], [12.03, -0.74, 22.06], [10.56, -1.39, 12.05], [7.45, -0.6, 12.14], [4.62, -0.08, 12.07], [1.74, 0.39, 12.08], [12.48, 0.85, 12.05], [9.53, -6.2, 12.06], [6.54, -5.59, 12.07], [3.66, -5.07, 12.09], [0.78, -4.62, 12.07], [11.52, -4.07, 12.07], [8.61, -3.5, 12.03], [5.51, -2.87, 12.14], [2.7, -2.34, 12.09], [13.46, -1.89, 12.06], [10.19, -2.95, 13.43], [7.22, -2.36, 13.37], [4.3, -1.79, 13.5], [1.4, -1.28, 13.49], [12.12, -0.77, 13.44], [9.2, -0.18, 13.35], [6.24, 0.43, 13.48], [3.34, 0.96, 13.49], [0.43, -6.26, 13.48], [11.16, -5.72, 13.42], [8.23, -5.12, 13.43], [5.27, -4.53, 13.49], [2.36, -4.02, 13.5], [13.1, -3.52, 13.46], [10.5, -1.29, 14.87], [7.57, -0.73, 14.87], [4.64, -0.15, 14.94], [1.73, 0.38, 14.94], [12.45, 0.91, 14.9], [9.53, -6.26, 14.86], [6.59, -5.67, 14.92], [3.67, -5.12, 14.95], [0.76, -4.59, 14.93], [11.48, -4.06, 14.89], [8.54, -3.48, 14.88], [5.62, -2.91, 14.92], [2.7, -2.37, 14.95], [13.43, -1.84, 14.91], [10.17, -2.95, 16.31], [7.25, -2.39, 16.32], [4.32, -1.82, 16.38], [1.4, -1.28, 16.38], [12.12, -0.74, 16.33], [9.2, -0.2, 16.29], [6.28, 0.37, 16.35], [3.35, 0.93, 16.39], [0.43, -6.24, 16.36], [11.15, -5.71, 16.32], [8.23, -5.15, 16.31], [5.3, -4.58, 16.37], [2.38, -4.03, 16.4], [13.1, -3.49, 16.35], [10.5, -1.31, 17.75], [7.6, -0.76, 17.75], [4.66, -0.18, 17.81], [1.72, 0.39, 17.82], [12.44, 0.92, 17.77], [9.54, -6.28, 17.74], [6.62, -5.7, 17.77], [3.68, -5.14, 17.83], [0.75, -4.57, 17.81], [11.47, -4.05, 17.76], [8.56, -3.51, 17.75], [5.64, -2.94, 17.79], [2.7, -2.38, 17.84], [13.42, -1.82, 17.79], [1.24, -1.26, 1.74], [0.34, -6.42, 1.76], [13.1, -3.83, 1.69], [3.97, -1.16, 1.74], [3.06, -6.34, 1.77], [2.16, -3.8, 1.76], [6.73, -1.1, 1.63], [5.79, -6.25, 1.63], [4.86, -3.7, 1.66], [9.47, -1.12, 1.61], [8.56, -6.25, 1.62], [7.64, -3.67, 1.61], [12.2, -1.23, 1.64], [11.28, -6.33, 1.63], [10.38, -3.72, 1.61], [0.34, -2.47, 3.96], [13.08, 0.11, 3.94], [12.17, -5.02, 3.91], [3.09, -2.48, 3.97], [2.18, 0.09, 3.98], [1.26, -5.05, 3.98], [5.82, -2.45, 3.91], [4.92, 0.11, 3.94], [4.01, -5.05, 3.96], [8.55, -2.42, 3.87], [7.63, 0.15, 3.87], [6.72, -5.0, 3.88], [11.26, -2.44, 3.89], [10.37, 0.13, 3.89], [9.46, -5.01, 3.87], [13.09, -3.74, 6.15], [12.16, -1.16, 6.17], [11.26, -6.32, 6.15], [2.18, -3.77, 6.18], [1.26, -1.18, 6.18], [0.34, -6.32, 6.18], [4.93, -3.78, 6.17], [4.02, -1.22, 6.18], [3.09, -6.35, 6.17], [7.64, -3.77, 6.08], [6.74, -1.21, 6.11], [5.83, -6.36, 6.14], [10.38, -3.75, 6.09], [9.44, -1.16, 6.08], [8.54, -6.33, 6.08], [12.18, -4.97, 8.43], [11.3, -2.38, 8.33], [10.32, 0.13, 8.46], [1.31, -5.07, 8.43], [0.39, -2.46, 8.43], [13.1, 0.16, 8.42], [4.03, -5.15, 8.38], [3.14, -2.56, 8.41], [2.21, 0.04, 8.41], [6.72, -5.14, 8.37], [5.9, -2.56, 8.46], [4.92, -0.01, 8.37], [9.48, -5.02, 8.31], [8.53, -2.6, 8.26], [7.69, 0.06, 8.34], [1.43, -1.28, 10.65], [12.2, -0.91, 10.62], [8.08, -1.42, 10.45], [6.21, 0.57, 10.65], [3.34, -6.65, 10.65], [0.46, -6.31, 10.64], [11.15, -6.06, 10.56], [8.36, -5.14, 10.65], [5.27, -4.4, 10.67], [2.4, -3.98, 10.66], [13.16, -3.62, 10.62], [4.33, -1.69, 10.66], [10.3, -3.12, 10.67]]}, "notes_on_the_results": {"doubts": ["For Ti in place of Mo, with one Mo vacancy, at the interface: in this narrow cell it can travel through its periodic image, by a closed row of displaced atoms or by leaving a part of itself behind, which is no lone defect's route. Such forms, and the hops whose proposed paths do so, were set aside. "]}, "run_times": ["search for forms and paths on the learned potential PET-MAD, 25 runs (127 to 187 atoms): 2 to 3,904 s each on 8 vCPUs (AMD EPYC, AMD EPYC 9755, Intel Xeon).", "search for forms and paths on the learned potential PET-MAD, 3 runs (186 to 188 atoms): 1,501 to 16,347 s each on 16 vCPUs (AMD EPYC 9755).", "force constants on the learned potential PET-MAD, from which DFT's optimiser starts, 32 runs (186 to 187 atoms): 64 to 385 s each on 8 vCPUs (AMD EPYC 9755).", "r²SCAN relaxations of forms, paths and saddles in the DFT code, 35 runs (186 to 187 atoms): 17 to 207 s each on one H100.", "r²SCAN single point, with a search for lower electronic states, in the DFT code, 28 runs (127 to 187 atoms): 38 to 105 s each on one H100.", "PBEsol stresses of the perfect crystal, for its lattice, in the DFT code (1 atoms): 5 s on 16 vCPUs (AMD EPYC).", "PBEsol single point, with a search for lower electronic states, in the DFT code, 12 runs (127 to 187 atoms): 28 to 34 s each on one H100.", "RPBE stresses of the perfect crystal, for its lattice, in the DFT code (1 atoms): 4 s on 16 vCPUs (AMD EPYC).", "RPBE single point, with a search for lower electronic states, in the DFT code, 12 runs (127 to 187 atoms): 18 to 37 s each on one H100.", "r²SCAN single point, with a search for lower electronic states, in the DFT code (187 atoms): 56 s on one H200.", "PBEsol single point, with a search for lower electronic states, in the DFT code (187 atoms): 27 s on one H200.", "RPBE single point, with a search for lower electronic states, in the DFT code (187 atoms): 27 s on one H200.", "r²SCAN relaxations of forms, paths and saddles in the DFT code, 9 runs (127 to 128 atoms): 319 to 1,730 s each on 8 vCPUs (AMD EPYC, Intel Xeon).", "r²SCAN single point, with a search for lower electronic states, in the DFT code (128 atoms): 387 s on 16 vCPUs (AMD EPYC).", "PBEsol single point, with a search for lower electronic states, in the DFT code (128 atoms): 217 s on 16 vCPUs (AMD EPYC).", "RPBE single point, with a search for lower electronic states, in the DFT code (128 atoms): 160 s on 16 vCPUs (AMD EPYC)."]}